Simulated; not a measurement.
{"formula": "CePt2Ge2", "space_group": "P4/nmm", "property": "plasma frequency and Fermi velocity", "method": {"name": "r²SCAN", "program": "The DFT code and BoltzTraP2 26.3.1", "known_error": "In our tests on 28 metals, its plasma frequencies missed the measured ones by 13% in the median and were mostly too high, most of all in the magnets Fe and FeSn, at 1.7 and 2.6 times the measured."}, "notes": ["The sums over the Fermi surface are at 300 K, without spin–orbit coupling. The plasma frequency is Drude's, unscreened. All electrons are taken to have one mean free path λ, which isn't calculated. Correlations that make electrons heavier are left out.", "These are the figures of the magnetic order that is given, and can change much with that order.", "Where Ce's 4f states lie at the Fermi level, their correlation can make the real velocity and plasma frequency far lower.", "The remaining notes are on the crystal's structure and ground state.", "A real form can lie above another if it is made at high pressure or temperature. DFT can also misrank two forms, as r²SCAN puts rutile above anatase, and hcp Co above bcc.", "r²SCAN leaves the 4f electron of trivalent Ce at the Fermi level, which can make an insulator a metal. A partly filled 4f shell has several states in r²SCAN, and a calculation can end in one that is up to 0.1 eV per atom above the lowest.", "r²SCAN can give a metal moments that are too large, or that the real one lacks, and can choose the wrong order."], "caution": "Some of these results are doubtful; see the notes after them.", "structure": {"origin_choice": 2, "cell": {"a": 4.399, "c": 9.873}, "sites": [["Ce", "2c", 0.25, 0.25, 0.2548], ["Pt", "2a", 0.75, 0.25, 0], ["Pt", "2c", 0.25, 0.25, 0.6215], ["Ge", "2b", 0.75, 0.25, 0.5], ["Ge", "2c", 0.25, 0.25, 0.8713]], "relaxed_in": "r²SCAN", "starting_structure": "a calculated one from the Materials Project"}, "values": {"plasma_frequency_eV": 3.61, "rms_fermi_velocity_1e5_m_per_s": 3.98, "resistivity_times_mean_free_path_1e-16_ohm_m2": 16.8, "lowest_plasma_frequency_eV": 2.33, "highest_plasma_frequency_eV": 4.1, "resistivity_times_mean_free_path_along_best_axis_1e-16_ohm_m2": 13.4, "resistivity_times_mean_free_path_along_worst_axis_1e-16_ohm_m2": 34.8}, "ground_state": {"method": "r²SCAN", "program": "dft", "energy_above_hull_meV_per_atom": 11, "magnetic_order": "antiferromagnetic"}, "notes_on_the_results": {"notes": ["The plasma frequency is 4.10 eV in the ab plane and 2.33 along c, with a root mean square of 3.61. On their own k-mesh, these sums have 0.60 states per eV and atom at the Fermi level.", "The resistivity times λ is 13.4 × 10⁻¹⁶ Ω m² in the ab plane and 34.8 along c, with a harmonic mean of 16.8.", "A check of the slopes at some points suggests that the interpolation makes the plasma frequency about 4% too low.", "The remaining notes are on the crystal's structure and ground state.", "The crystal lies 11 meV per atom above another structure of this formula, one built by analogy with a form of LaPt₂Ge₂, in space group P2_1/c.", "Spin–orbit coupling takes the ground state's density of states at the Fermi level from 0.59 to 0.19 per eV per atom. So large a change may come from a sharp peak, and is then unreliable."]}, "run_times": {"this_property": ["r²SCAN single point with band energies, 60 runs (20 atoms, 256 k-points, spin-polarised): from 2.6 min (bands at 50 k-points) to 14 min (bands at 339 k-points) on 16 vCPUs (AMD EPYC), summing to 5.8 h.", "BoltzTraP2, band interpolation and Boltzmann transport, 5 runs (20 atoms, 22 bands): from 4 s (50 irreducible k-points) to 30 s (1,694 irreducible k-points) on 4 vCPUs, summing to 53 s.", "BoltzTraP2, band interpolation and Boltzmann transport, 2 runs (20 atoms, 22 bands): 76 s (4,650 irreducible k-points) and 13 min (12,936 irreducible k-points) on 32 vCPUs (Intel Xeon).", "Together these used 101 vCPU-hours."]}}